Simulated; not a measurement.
{"formula": "SrCu2AgSb2", "space_group": "P-3m1", "property": "electric field gradients and quadrupole couplings", "method": {"name": "r²SCAN", "program": "dft", "known_error": "In our tests on 74 crystals, 83 quadrupole couplings of various elements lay typically 10% from the measured ones, and within 25% four times in five, though small ones can be far off."}, "notes": ["The gradients are for atoms at rest. Vzz is the tensor's principal value of largest size. A coupling is the size of eQVzz/h, for the isotope's tabulated quadrupole moment Q (Stone, IAEA, INDC(NDS)-0833, 2021).", "Spin–orbit coupling is left out, which can move the gradients at and beside Sb. In our tests it moved some heavy elements' by next to nothing, and Bi's in Bi₂Se₃ by over half."], "caution": "Some of these results are doubtful; see the notes after them.", "structure": {"cell": {"a": 4.413, "c": 7.882}, "sites": [["Sr", "1a", 0, 0, 0], ["Cu", "2d", "1/3", "2/3", 0.3684], ["Ag", "1b", 0, 0, 0.5], ["Sb", "2d", "1/3", "2/3", 0.728]], "relaxed_in": "r²SCAN", "starting_structure": "a calculated one from the Open Quantum Materials Database"}, "values": {"sites": {"Sr": {"Vzz_1e21_V_per_m2": -0.14, "asymmetry": 0.0, "isotope": "87Sr", "quadrupole_coupling_size_MHz": 1.04, "highest_NQR_line_MHz": 0.173}, "Cu": {"Vzz_1e21_V_per_m2": 0.22, "asymmetry": 0.0, "Vzz_axis": "along c (towards a neighbouring Sb)", "isotope": "63Cu", "quadrupole_coupling_size_MHz": 1.16, "highest_NQR_line_MHz": 0.579}, "Ag": {"Vzz_1e21_V_per_m2": 2.46, "asymmetry": 0.0}, "Sb": {"Vzz_1e21_V_per_m2": -6.43, "asymmetry": 0.0, "isotope": "121Sb", "quadrupole_coupling_size_MHz": 84.4, "highest_NQR_line_MHz": 25.3}}}, "ground_state": {"method": "r²SCAN", "program": "dft", "energy_above_hull_meV_per_atom": 87, "magnetic_order": "none"}, "notes_on_the_results": {"notes": ["By Löwdin's projections, Cu's d orbitals hold 9.78 electrons, and dxy + dx²−y² − (dxz + dyz)/2 − dz² is −0.03, with z along the axis of Vzz. These counts move charge from anions to cations, so they compare only between sites with like neighbours, and to about 0.03 electron. A positive imbalance makes Vzz more positive, but uneven p orbitals, which aren't counted, often outweigh it.", "At Sr, Ag and Sb, a coarser mesh of k-points may change the gradient by up to a quarter, or by 0.04 × 10²¹ V/m² where it is small."]}, "run_times": {"this_property": ["r²SCAN single point with electric field gradients (6 atoms, 3,600 k-points): 17 s on 16 vCPUs (AMD EPYC).", "r²SCAN single point with electric field gradients (6 atoms, 1,800 k-points): 25 s on 4 vCPUs (AMD EPYC).", "r²SCAN single point (6 atoms, 847 k-points): 20 s on 4 vCPUs (AMD EPYC).", "Together these used 7.5 vCPU-minutes."]}}